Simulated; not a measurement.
{"formula": "Zr2Ni3Si", "space_group": "R-3m", "property": "Bader charges", "method": {"name": "r²SCAN, with Bader's analysis of the density", "program": "our DFT code", "known_error": "In our tests on over 100 crystals, our DFT code's and VASP's mean charges of an element differed by 0.01 e in the median, and by about 0.3 e at most, in perchlorates, where our DFT code's match a calculation with all the electrons."}, "notes": ["A Bader charge is not an oxidation state: in a salt it's usually smaller, and in an alloy it also counts how the atoms share the space.", "Our own script averages the atoms' charges, and gives any maximum of the density on a bond between two like atoms of a non-metal or metalloid to those atoms.", "Electrons between the atoms, as in an electride, count as an atom's unless the density has a maximum there."], "caution": "The crystal's structure or ground state is in some doubt; see the notes after the results.", "structure": {"cell": {"a": 4.956, "c": 11.772}, "sites": [["Zr", "6c", 0, 0, 0.3767], ["Ni", "9d", 0.5, 0, 0.5], ["Si", "3a", 0, 0, 0]], "relaxed_in": "r²SCAN", "starting_structure": "a calculated one from the Alexandria database"}, "values": {"mean_charges_e": {"Zr": 1.43, "Ni": -0.79, "Si": -0.47}, "mean_basin_volumes_Å3": {"Zr": 13.6, "Ni": 13.8, "Si": 14.8}}, "ground_state": {"method": "r²SCAN", "program": "our DFT code", "energy_above_hull_meV_per_atom": 78, "magnetic_order": "none"}, "notes_on_the_results": {"notes": ["The remaining notes are on the crystal's structure and ground state.", "Another structure of this formula, one from the Materials Project in space group P6_3/mmc, lies 26 meV per atom below the crystal."]}, "run_times": {"this_property": ["Our DFT code, r²SCAN single point with Bader charges (6 atoms, 10×10×10 k-mesh): 32 s on 4 vCPUs (Intel Xeon)."]}}